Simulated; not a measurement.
{"formula": "ScZnAl", "space_group": "Immm", "property": "plasma frequency and Fermi velocity", "method": {"name": "r²SCAN", "program": "The DFT code and BoltzTraP2 26.3.1", "known_error": "In our tests on 28 metals, its plasma frequencies missed the measured ones by 13% in the median and were mostly too high, most of all in the magnets Fe and FeSn, at 1.7 and 2.6 times the measured."}, "notes": ["BoltzTraP2 interpolated the bands from 832 irreducible k-points. The sums over the Fermi surface are at 300 K, without spin–orbit coupling. The plasma frequency is Drude's, unscreened. All electrons are taken to have one mean free path λ, which isn't calculated. Correlations that make electrons heavier are left out.", "These are the figures of the magnetic order that is given, and can change much with that order."], "caution": "The crystal's structure or ground state is in some doubt; see the notes after the results.", "values": {"plasma_frequency_eV": 4.69, "rms_fermi_velocity_1e5_m_per_s": 5.16, "resistivity_times_mean_free_path_1e-16_ohm_m2": 12.4, "lowest_plasma_frequency_eV": 4.57, "highest_plasma_frequency_eV": 4.77, "resistivity_times_mean_free_path_along_best_axis_1e-16_ohm_m2": 12.1, "resistivity_times_mean_free_path_along_worst_axis_1e-16_ohm_m2": 12.8, "spin_polarisation_of_current_percent": -3}, "structure": {"cell": {"a": 4.354, "b": 6.43, "c": 7.596}, "sites": [["Sc", "4g", 0, 0.2516, 0], ["Zn", "4i", 0, 0, 0.3359], ["Al", "4j", 0.5, 0, 0.1697]], "relaxed_in": "r²SCAN", "starting_structure": "a calculated one, made by putting other elements into a structure from the Materials Project or the Crystallography Open Database and relaxing it with the learned potential PET-OMat"}, "ground_state": {"method": "r²SCAN", "program": "dft", "energy_above_hull_meV_per_atom": 22, "magnetic_order": "ferromagnetic", "kind_of_order_is_decided_in_this_method": false}, "notes_on_the_results": {"notes": ["The plasma frequency is 4.77 eV along c, 4.74 along b and 4.57 along a, with a root mean square of 4.69.", "The resistivity times λ is 12.1 × 10⁻¹⁶ Ω m² along c, 12.2 along b and 12.8 along a, with a harmonic mean of 12.4.", "The mean plasma frequency is 3.27 eV for the majority spin and 3.37 eV for the minority spin, which add in squares. In these sums the two spins have 0.25 and 0.32 states per eV and atom, with root-mean-square velocities of 5.42 and 4.94 × 10⁵ m/s. With one relaxation time, the current's spin polarisation is 3%, in favour of the minority spin.", "The remaining notes are on the crystal's structure and ground state.", "The crystal lies 22 meV per atom above another structure of this formula, one from our own calculations in space group P6_3mc.", "The magnetic order is undecided, since the lowest states are too close to rank with confidence. DFT often gives a metal weak moments that the real one lacks, so this one's may not be real."]}, "run_times": {"this_property": ["r²SCAN single point with band energies, 5 runs (6 atoms, 864 k-points, spin-polarised): from 11 s (bands at 120 k-points) to 19 s (bands at 320 k-points) on 16 vCPUs, summing to 74 s.", "BoltzTraP2, band interpolation and Boltzmann transport, 3 runs (6 atoms, 10 bands): from 8 s (120 irreducible k-points) to 10 s (320 irreducible k-points) on 4 vCPUs (AMD EPYC), summing to 27 s.", "Together these used 22 vCPU-minutes."]}}